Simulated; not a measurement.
{"series": "Loss of NH2 from Bi(NH2)Z2 as a radical, in the gas", "what_changes": "the ligand Z, which stays", "about": "These values are gathered from the members' own records, and the series may have further members that aren't given here. A pair of members is compared in the methods that have both. The methods disagree on it if two put it in opposite orders, each by more than any stated margin, and it's otherwise too close to tell if one is within that margin. Signs are counted likewise. A percentage is null where the mean size is within the margin. Agreement between methods doesn't show that they're right.", "quantities": [{"quantity": "the reaction's enthalpy at 298 K, in kJ/mol", "methods_and_checks": ["Single points, in Gaussian bases, on PBE0-D3(BJ) structures, with shared vibrational and spin–orbit terms. CCSD(T) is in a triple-zeta basis, with MP2's correction to quadruple zeta. A member may never have been made. The check that follows covers only the members that are marked as within it. On 36 measured main-group bond enthalpies (nearly all to H, halogens or alkyls, and none of them to Ga or In), ωB97M-V is off by a mean of 10 kJ/mol (3.1%), and passes the marks that were set beforehand."], "members": [{"member": "BiH2(NH2) (Z = H)", "ωB97M-V": 212.5, "PBE0-D3(BJ)": 210.0, "r²SCAN-D4": 201.3, "ωB97M(2)": 219.2, "CCSD(T)": 213.0}, {"member": "BiMe2(NH2) (Z = Me)", "ωB97M-V": 232.6, "PBE0-D3(BJ)": 228.1, "r²SCAN-D4": 220.7, "ωB97M(2)": 239.8, "CCSD(T)": 233.2}, {"member": "BiCl2(NH2) (Z = Cl)", "ωB97M-V": 232.2, "PBE0-D3(BJ)": 230.4, "r²SCAN-D4": 225.0, "ωB97M(2)": 240.5, "CCSD(T)": 234.3}, {"member": "Bi(NH2)3 (Z = NH2, amido)", "ωB97M-V": 243.2, "PBE0-D3(BJ)": 238.9, "r²SCAN-D4": 231.9, "ωB97M(2)": 250.4, "CCSD(T)": 245.2}], "agreement": {"margin": 4.0, "all methods": {"on_each_member's_sign": {"agree": 4, "disagree": 0}, "on_each_pair's_order": {"agree": 5, "disagree": 0, "too_close_to_tell": 1}}, "PBE0-D3(BJ) against ωB97M-V": {"on_each_member's_sign": {"agree": 4, "disagree": 0}, "on_each_pair's_order": {"agree": 5, "disagree": 0, "too_close_to_tell": 1}, "mean_difference": -3.27, "mean_absolute_difference_as_percent_of_the_mean_size": 1.4, "mean_absolute_difference_in_changes_between_members_as_percent_of_their_mean_size": 10.7}, "r²SCAN-D4 against ωB97M-V": {"on_each_member's_sign": {"agree": 4, "disagree": 0}, "on_each_pair's_order": {"agree": 5, "disagree": 0, "too_close_to_tell": 1}, "mean_difference": -10.4, "mean_absolute_difference_as_percent_of_the_mean_size": 4.5, "mean_absolute_difference_in_changes_between_members_as_percent_of_their_mean_size": 15.4}, "ωB97M(2) against ωB97M-V": {"on_each_member's_sign": {"agree": 4, "disagree": 0}, "on_each_pair's_order": {"agree": 5, "disagree": 0, "too_close_to_tell": 1}, "mean_difference": 7.35, "mean_absolute_difference_as_percent_of_the_mean_size": 3.2, "mean_absolute_difference_in_changes_between_members_as_percent_of_their_mean_size": 5.2}, "CCSD(T) against ωB97M-V": {"on_each_member's_sign": {"agree": 4, "disagree": 0}, "on_each_pair's_order": {"agree": 5, "disagree": 0, "too_close_to_tell": 1}, "mean_difference": 1.3, "mean_absolute_difference_as_percent_of_the_mean_size": 0.6, "mean_absolute_difference_in_changes_between_members_as_percent_of_their_mean_size": 6.7}}}, {"quantity": "the length of the bond that breaks, in Å", "methods_and_checks": ["Relaxed in PBE0-D3(BJ), in the DFT code. On 33 measured gas-phase bond lengths, PBE0-D3(BJ) is off by a mean of 0.009 Å (0.5%), and passes the marks that were set beforehand."], "members": [{"member": "BiH2(NH2) (Z = H)", "PBE0-D3(BJ)": 2.148}, {"member": "BiMe2(NH2) (Z = Me)", "PBE0-D3(BJ)": 2.149}, {"member": "BiCl2(NH2) (Z = Cl)", "PBE0-D3(BJ)": 2.105}, {"member": "Bi(NH2)3 (Z = NH2, amido)", "PBE0-D3(BJ)": 2.132}]}]}